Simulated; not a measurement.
{"fragment": "Mo((CH3)3CN)2(N(CH3)2)2", "formula": "MoC12H30N4", "covered_by": "Si*, 26 in the cell, or 15.7 a nm²", "face": "tetragonal MoSi₂(112)", "about": "Part of a network of reactions for the thermal atomic layer deposition of MoSi2 on itself. The slab was cut from the crystal at rev-vdW-DF2's lattice (a = 3.215, c = 7.867 Å), and is 8.3 Å thick, with its lowest 57% of atoms held and Si outermost. In rev-vdW-DF2 it had the lowest surface energy of 19 endings of 9 low-index faces that aren't polar, each in its smallest cell, at chemical potentials midway between those of the film's equilibria with its two neighbouring solids. In rev-vdW-DF2's tests of this slab with Cl, CO and an adatom, a finer k-mesh than the energies' moved an energy of adsorption by up to 0.02 eV (1.8%), a wider cell (where the site was the same) by 0.03 eV (2.3%), and more held layers by 0.09 eV (7.4%), where the percentages are of those energies' mean size. Its outer atoms shift off their symmetric places, in patterns that lie within 0.02 eV a cell of one another. The film is taken to be this form of the crystal, though it may grow in another, or be amorphous.", "method": "Plane-wave PAW DFT in our DFT code. rev-vdW-DF2 made the structures and vibrations, from starts that learned potentials proposed, and r²SCAN+rVV10, optB88-vdW and RPBE are single points on those structures. optB88-vdW is close kin to rev-vdW-DF2, so their agreement shows little. RPBE has no dispersion, so it binds large fragments too weakly, to the slab and to each other. A star marks what is adsorbed. Energies are electronic, with no zero-point energy unless they say so. PET-MAD ran with D3 dispersion. The slab is Mo32Si80, with its lowest 64 atoms held, in a cell of 1.65 nm² by 32.5 Å, with a dipole correction. Its k-mesh is 2×2 shifted for structures and 2×2 shifted for energies, which are extrapolated from a Gaussian smearing of 0.2 eV. Each energy had a search for lower electronic states. rev-vdW-DF2's also tested for a magnet, and the other methods have spin only where it found one. In a bond or a structure the slab's atoms are marked (s) and the layer's (l), and z is from the slab's highest atom under the layer alone. Atoms count as bonded within 1.22 times the sum of their covalent radii plus 0.1 Å, and hollows of different stacking aren't told apart. Wavenumbers are with the slab held still, so by the reduced mass the stretch of a bond to one of its atoms is too low, by up to about half where that atom is much the lighter. The layer is held still too, so the stretch of a heavy atom's bond to one of its light atoms can be several times too low. The layer serves as the surface. Its atoms stay near their places in the lowest arrangement found in which all touch the slab, and none of the slab's moves by over about 1.8 Å. Each energy is taken against that layer alone. Whatever the equation names is added to the whole layer. Whether such a layer would form, or last at a process's temperature, isn't tested here.", "the_layer_alone_in_rev-vdW-DF2": {"copies_by_their_bonds": {"Si to 1 Si": 10, "Si to 1 Mo and 2 Si": 4, "Si to 1 Mo and 3 Si": 4, "Si to 1 Mo and 4 Si": 2, "Si to 2 Si": 2, "Si to 1 Mo and 1 Si": 2, "Si to 4 Si": 1, "Si to 3 Si": 1}, "contacts_of_bonding_length_between_copies": {"Si–Si": 41}, "it_rebuilds_the_face": "It moves atoms of the slab by up to about 1.4 Å."}, "known_errors": ["Against 9 binding energies of H, O and small molecules on Ru, Rh and Ir, derived from measurements, the mean absolute error was 0.33 eV (29% of the mean size) in rev-vdW-DF2, 0.49 (43%) in r²SCAN+rVV10, 0.33 (29%) in optB88-vdW and 0.29 (25%) in RPBE. In rev-vdW-DF2, all of them were too strong. RPBE's error is mostly that of NH₃ and two alkanes, which it binds too weakly or not at all. In rev-vdW-DF2, 7 differences between them of over 0.2 eV (0.61 on average) were 25% off, and 100% had the right sign. So rev-vdW-DF2 missed our pass mark (0.2 eV and 25%, with differences under 50% off and 85% right in sign). Trends between faces are barely tested. No measured case had a halogen, a precursor or a large ligand, or was on Mo or a compound.", "In all 26 whole reactions that were checked against tabulated enthalpies (of metal halides, carbonyls and RuO₄), all four methods put the way from the gaseous precursor to the film too far uphill, by a mean 1.6 to 1.9 eV a molecule (47% to 57% of the mean size). Their spread doesn't show this error, and how it's shared among the steps is unknown.", "That check is of clean faces. Among spectators only two values were checked, water's binding among O on Ru and CO's barrier to burning among O on Rh (with 0.44 of a layer, against the measured 0.5), and the mean absolute error was 0.18 eV (20% of the mean size) in rev-vdW-DF2, 0.33 (37%) in r²SCAN+rVV10, 0.18 (21%) in optB88-vdW and 0.27 (30%) in RPBE. These are too few for a pass.", "A lower arrangement may exist. A fragment that is no step's reactant has seldom had such a start.", "Of 161 random states and tops on covered faces, a search twice as long from another seed found one lower by over 0.1 eV for 29 (18%), by 1.12 eV at most, and only a higher one for 25. It found one for 1 of the 2 that had none.", "In 14 random cases with no spin in the narrower cells, VASP's r²SCAN+rVV10 gave the saddles' heights over their two ends within 0.008 eV of this program's on average (1.0% of their mean size), and 0.04 eV at worst."], "search": "The learned potential PET-MAD relaxed 112 starts, and then 96 changes to the lowest. The starts brought the free molecule down onto the layer, and as that could bond its centre to the surface, 72 more were docked. Another learned potential relaxed the lowest again, with more starts. DFT relaxed 4 of the proposed structures.", "reaction": "Mo((CH3)3CN)2(N(CH3)2)2(g) → Mo((CH3)3CN)2(N(CH3)2)2*", "its_energy_eV": {"covered": {"r²SCAN+rVV10": -3.34, "optB88-vdW": -3.38, "RPBE": -0.37, "signs": "agree"}, "clean": {"rev-vdW-DF2": -3.08, "r²SCAN+rVV10": -3.47, "optB88-vdW": -3.25, "RPBE": -0.06}}, "rise_from_the_clean_face_eV": {"r²SCAN+rVV10": 0.12, "optB88-vdW": -0.13, "RPBE": -0.32, "signs": "differ"}, "in_rev-vdW-DF2": {"bonded": "Mo to 2 Si; N to 1 Si (×2)", "bonded_on_the_clean_face": "Mo to 1 Mo and 2 Si; N to 1 Si (×2)", "bonds_to_the_slab_Å": {"Mo1–Si(l)": [2.96, 2.98], "N29–Si(l)": [1.76], "N34–Si(l)": [1.89]}, "own_bonds_Å": {"C2–C6": 1.54, "C6–C7": 1.54, "C6–C11": 1.54, "Mo1–N15": 1.76, "C6–N15": 1.45, "C16–C20": 1.53, "C20–C21": 1.53, "C20–C25": 1.53, "Mo1–N29": 2.0, "C20–N29": 1.5, "Mo1–N34": 2.21, "C30–N34": 1.49, "N34–C35": 1.5, "Mo1–N43": 1.96, "C39–N43": 1.46, "N43–C44": 1.45}, "bader_charge_e": -0.9, "bader_charges_e": {"Mo1": 1.88, "C2": 0.03, "C6": 0.39, "C7": 0.03, "C11": 0.03, "N15": -1.02, "C16": 0.01, "C20": 0.34, "C21": 0.02, "C25": -0.0, "N29": -1.51, "C30": 0.29, "N34": -1.32, "C35": 0.23, "C39": 0.32, "N43": -1.06, "C44": 0.32}, "work_function_eV": {"the_layer_alone": 4.7, "with_it": 3.35}, "moment_of_the_cell_μB": 0.76, "structure_Å": "Mo1 0.00 0.00 4.87; C2 1.91 0.29 8.49; H3 1.85 1.38 8.40; H4 2.05 0.03 9.55; H5 2.80 -0.06 7.94; C6 0.63 -0.37 7.95; C7 0.73 -1.90 8.04; H8 0.88 -2.21 9.09; H9 1.57 -2.27 7.44; H10 -0.20 -2.37 7.67; C11 -0.58 0.12 8.79; H12 -0.67 1.21 8.74; H13 -0.44 -0.17 9.84; H14 -1.51 -0.33 8.42; N15 0.42 0.04 6.58; C16 -0.10 3.27 6.18; H17 0.25 2.44 6.80; H18 -0.40 4.10 6.83; H19 0.73 3.62 5.54; C20 -1.30 2.84 5.31; C21 -2.47 2.38 6.19; H22 -2.18 1.53 6.82; H23 -3.33 2.09 5.56; H24 -2.79 3.20 6.85; C25 -1.74 4.05 4.48; H26 -2.02 4.88 5.14; H27 -0.92 4.41 3.84; H28 -2.61 3.81 3.85; N29 -0.91 1.72 4.40; C30 2.90 -1.25 4.96; H31 2.43 -2.24 5.02; H32 3.90 -1.36 4.49; H33 3.03 -0.84 5.97; N34 2.06 -0.34 4.15; C35 2.64 1.04 4.21; H36 2.09 1.72 3.54; H37 2.57 1.42 5.24; H38 3.70 1.02 3.90; C39 -2.51 -1.40 5.53; H40 -3.31 -1.92 4.96; H41 -2.80 -0.35 5.64; H42 -2.46 -1.87 6.53; N43 -1.24 -1.52 4.82; C44 -0.88 -2.90 4.58; H45 0.07 -2.98 4.04; H46 -1.66 -3.41 3.97; H47 -0.79 -3.47 5.53; Si(l) -0.37 -0.47 1.96; Si(l) -1.14 1.61 2.66; Si(l) 1.90 -0.99 2.38"}, "notes": ["Mo((CH3)3CN)2(N(CH3)2)2* is bound differently on the clean face (Mo to 1 Mo and 2 Si; N to 1 Si (×2)), so the two faces' values are of unlike states."], "doubts": ["Some of these results are doubtful; see the notes after them."], "notes_on_the_results": {"doubts": ["Mo((CH3)3CN)2(N(CH3)2)2* moves distant atoms of the slab or the layer by up to 1.28 Å, so its energy may include a change of the face itself.", "The layer itself may not last. In rev-vdW-DF2 a structure of it in which a copy rose out of contact with the slab lay 0.45 eV lower, and was set aside."]}, "run_times": ["a search for a fragment's layers with the learned potential PET-MAD (151 atoms): 5,990 s on 16 vCPUs (AMD EPYC).", "anneals by molecular dynamics, and relaxations with a learned potential, and not DFT, 2 runs (138 to 140 atoms): 32 to 97 s each on one shared H100.", "relaxations with a learned potential, and not DFT, 3 runs (138 to 185 atoms): 2 to 62 s each on one shared H100.", "rev-vdW-DF2 relaxation of a slab in our DFT code, 16 runs (138 to 185 atoms): 125 to 1,588 s each on 16 vCPUs (AMD EPYC, Intel Xeon).", "rev-vdW-DF2 single point on a slab in our DFT code, with a search for lower electronic states, 4 runs (138 to 185 atoms): 55 to 498 s each on 16 vCPUs (AMD EPYC).", "a search for a fragment's poses with the learned potential PET-MAD (185 atoms): 4,360 s on 16 vCPUs (AMD EPYC).", "r²SCAN+rVV10 single point on a slab in our DFT code, with a search for lower electronic states, 2 runs (138 to 185 atoms): 369 to 843 s each on 16 vCPUs (Intel Xeon).", "optB88-vdW single point on a slab in our DFT code, with a search for lower electronic states, 2 runs (138 to 185 atoms): 61 to 249 s each on 16 vCPUs (AMD EPYC, Intel Xeon).", "RPBE single point on a slab in our DFT code, with a search for lower electronic states, 2 runs (138 to 185 atoms): 93 to 436 s each on 16 vCPUs (Intel Xeon).", "rev-vdW-DF2 force constants of an adsorbate by finite differences in our DFT code, 8 runs (185 atoms): 1,507 to 5,748 s each on 16 vCPUs (AMD EPYC, Intel Xeon)."]}